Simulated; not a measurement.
{"formula": "CuMnO2", "space_group": "C2/m", "property": "relaxed structure and formation energy", "method": {"name": "r²SCAN+U (U = 1.7 eV on Mn)", "program": "dft", "known_error": "On oxides and halides with a U in our tests, it missed measured formation enthalpies by 0.03 eV per atom and volumes by 1% on average. Its competing phases and elements may have used any of our builds. Put on one zero, their energies agreed within 0.13 meV per atom in nine of ten, but about one magnetic run in fifty ended in another state."}, "notes": ["A learned potential took the relaxation's first steps, and DFT finished it. No distortion of lower symmetry was looked for, except any that an order of spins or orbitals brings, so the crystal may be unstable against one.", "The hull is built from a list of measured and predicted phases of these elements, in the same method. Most of those were relaxed by a learned potential and then loosely by DFT, which in a few left the potential's cell as it was.", "The energies of the metals with a U, and of O₂, F₂ and Cl₂, each have a shift that is fitted to measured formation enthalpies.", "The formation energy is relative to fcc Cu, Mn's fitted energy and O₂'s fitted energy.", "r²SCAN binds monovalent Cu in oxides too weakly against divalent Cu and the metal, by about 0.1 eV for each Cu atom in our test against measurement. So it makes Cu₂O unstable against CuO and Cu, though the real one is stable.", "Its gap is called direct or indirect in the zone of the magnetic cell, which is twice as large as the crystal's primitive cell and folds its bands.", "In our tests on oxides, the gap in r²SCAN with a U missed measured ones by 0.5 eV on average, and was about as often too wide as too narrow.", "r²SCAN+U can choose the wrong magnetic order, or give one to a crystal that really has none."], "caution": "Some of these results are doubtful; see the notes after them.", "structure": {"cell": {"a": 5.617, "b": 2.895, "c": 5.87, "beta": 103.99}, "sites": [["Cu", "2a", 0, 0, 0], ["Mn", "2d", 0, 0.5, 0.5], ["O", "4i", 0.0937, 0, 0.3197]], "relaxed_in": "r²SCAN+U (U = 1.7 eV on Mn)", "before_relaxation": {"source": "a calculated one from the Materials Project", "space_group": "C2/m", "cell": {"a": 5.575, "b": 2.893, "c": 5.875, "beta": 103.97}, "sites": [["Cu", "2a", 0, 0, 0], ["Mn", "2d", 0, 0.5, 0.5], ["O", "4i", 0.095, 0, 0.32]]}}, "values": {"formation_energy_eV_per_atom": -1.501, "energy_above_hull_meV_per_atom": 0, "band_gap_eV": 0.75, "gap_is_direct": false, "least_direct_gap_eV": 1.12, "density_g_per_cm3": 5.4, "volume_Å3_per_atom": 11.58, "magnetic_order": "antiferromagnetic", "kind_of_order_is_decided_in_this_method": true, "net_moment_μB_per_formula_unit": 0.0, "dimensions_of_bonding": 3, "is_polar": false, "nearest_neighbours_Å": {"Cu–O": 1.82, "Mn–O": 1.94}, "neighbours": {"Cu": "2 O at 1.82 Å (180° apart) and 2 Cu at 2.89 Å", "Mn": "6 O (4 at 1.94 and 2 at 2.27 Å) [MnO₆ octahedron, uneven bonds, angles 83 to 97°]", "O": "1 Cu at 1.82 Å and 3 Mn (2 at 1.94 and 1 at 2.27 Å)"}, "shortest_distances_of_other_pairs_Å": {"Mn–Mn": 2.89, "Cu–Mn": 3.27}, "lowest_mixture_of_other_formulas": [{"formula": "Mn3O4", "space_group": "I4_1/amd", "share_of_atoms": 0.583, "formation_energy_eV_per_atom": -2.061}, {"formula": "CuO", "space_group": "C2/c", "share_of_atoms": 0.333, "formation_energy_eV_per_atom": -0.845, "structure_is_from": "the Materials Project"}, {"formula": "Cu", "share_of_atoms": 0.083}], "energy_above_that_mixture_meV_per_atom": -17}, "measured": ["The measured magnetic order of its Mn atoms is antiferromagnetic, in a triclinic distortion of the structure, at 1.5 K, by polarised neutron scattering, on a powder (Kimber et al., arXiv:2006.06273, 2020).", "The measured ordered moment of its Mn atoms is about 3.03 μB, at 4 K, by neutron diffraction, on a powder (Garlea et al., arXiv:1103.6003, 2011).", "The measured Néel temperature of its Mn atoms is about 65 K, by neutron diffraction, on a powder (Garlea et al., arXiv:1103.6003, 2011).", "The measured direction of the moments of its Mn atoms is mainly along the long Mn–O bonds, in a triclinic distortion of the monoclinic structure (quoted by Ushakov et al., arXiv:1310.0756, 2013).", "The measured bulk modulus is 116 GPa, by x-ray diffraction under pressure, on a powder (Lawler et al., arXiv:2104.06281, 2021).", "The measured slope of the bulk modulus with pressure is 3.3 ± 0.5, by x-ray diffraction under pressure, on a powder (Lawler et al., arXiv:2104.06281, 2021).", "The measured pressure of the first change of structure is about 10 GPa, by x-ray diffraction, on a powder (Lawler et al., arXiv:2104.06281, 2021).", "The measured asymmetry of the field gradient of its Cu atoms is 0.2, at 80 K, by nuclear magnetic and quadrupole resonance, on a powder (Zorko et al., Scientific Reports, 2015).", "The measured highest quadrupole resonance of its Cu atoms is 27.2 MHz, for ⁶³Cu, at 80 K, by nuclear quadrupole resonance, on a powder (Zorko et al., Scientific Reports, 2015).", "A real order can be non-collinear, or repeat over a longer distance than any of the few arrangements that are calculated.", "An ordered moment that is measured by neutrons includes the orbital part, and in an antiferromagnet is lowered by zero-point fluctuations of the spins, while a calculated one is the spin within a sphere.", "Measured: density 5.3 g/cm³ (crednerite).", "Measured: density 5.49 g/cm³ (crednerite, calculated from cell).", "Measured: density 5380 kg/m³, or 5.38 g/cm³ (crednerite).", "Measured: volume 11.38 Å³/atom (diffraction)."], "notes_on_the_results": {"notes": ["Through its 6 O, Mn shares edges with 6 Mn. That count leaves out Cu.", "Another structure of this formula, one built by analogy in space group Cmcm, lies 1 meV per atom above the crystal, which counts as a tie, and has nearly the same volume.", "The relaxed crystal is itself among the listed phases, one from the Materials Project, and the Materials Project or the COD lists a sample in its space group.", "In its magnetic order, a distortion strains the crystal by up to 0.3%, which is averaged out in the structure that is given.", "Occupations of the d shells' natural orbitals, out of 1 for each spin, with U = 1.7 eV on Mn: Mn, majority 1.00 × 2, 0.99, 0.98, 0.49 and minority 0.25, 0.14, 0.09, 0.07, 0.06.", "The electrons with a U may settle in several states, and this is the lowest that a search found in this cell."]}, "run_times": {"relaxation_and_ground_state": ["r²SCAN+U single point, 14 runs (spin-polarised): from 5 s (4 atoms, 192 k-points) to 14 s (4 atoms, 800 k-points) on 4 vCPUs, summing to 2.2 min.", "r²SCAN+U single point, 6 runs (spin-polarised): from 7 s to 21 s (both of those: 16 atoms, 96 k-points, light settings) on 16 vCPUs, summing to 66 s.", "r²SCAN+U search for the lowest filling of the orbitals, 2 runs (spin-polarised, light settings): 3 s (4 atoms, 50 k-points) and 4 s (8 atoms, 32 k-points) on 4 vCPUs (Intel Xeon).", "r²SCAN+U relaxation (4 atoms, 384 k-points, spin-polarised, 6 steps): 13 s on 4 vCPUs (Intel Xeon).", "r²SCAN+U relaxation (8 atoms, 216 k-points, spin-polarised, 6 steps): 17 s on 16 vCPUs (AMD EPYC).", "r²SCAN+U single point with band energies, 3 runs (8 atoms, 420 k-points, spin-polarised): from 8 s (bands at 30 k-points) to 16 s (bands at 53 k-points) on 16 vCPUs, summing to 39 s.", "Together these used 43 vCPU-minutes."]}}